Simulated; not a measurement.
{"formula": "Ba2Sn", "space_group": "Pnma", "property": "Bader charges", "method": {"name": "r²SCAN, with Bader's analysis of the density", "program": "our DFT code", "known_error": "In our tests on over 100 crystals, our DFT code's and VASP's mean charges of an element differed by 0.01 e in the median, and by about 0.3 e at most, in perchlorates, where our DFT code's match a calculation with all the electrons."}, "notes": ["Sites are numbered by element in the order of the structure's list, and are given only where an element's atoms differ by 0.05 e or more.", "A Bader charge is not an oxidation state: in a salt it's usually smaller, and in an alloy it also counts how the atoms share the space.", "Our own script averages the atoms' charges, and gives any maximum of the density on a bond between two like atoms of a non-metal or metalloid to those atoms.", "The values leave out spin–orbit coupling.", "The remaining notes are on the crystal's structure and ground state.", "The ground state's two gaps alone don't show whether spin–orbit coupling has inverted the bands."], "caution": "The crystal's structure or ground state is in some doubt; see the notes after the results.", "structure": {"cell": {"a": 8.816, "b": 5.674, "c": 10.655}, "sites": [["Ba", "4c", 0.02, 0.25, 0.1781], ["Ba", "4c", 0.1532, 0.25, 0.5796], ["Sn", "4c", 0.249, 0.25, 0.8976]], "relaxed_in": "r²SCAN", "starting_structure": "a calculated one from the Materials Project"}, "values": {"mean_charges_e": {"Ba": 1.11, "Sn": -2.23}, "charges_of_unlike_sites_e": {"Ba1": 1.15, "Ba2": 1.08}, "mean_basin_volumes_Å3": {"Ba": 34.7, "Sn": 63.9}}, "ground_state": {"method": "r²SCAN", "program": "our DFT code", "energy_above_hull_meV_per_atom": 0, "magnetic_order": "none"}, "notes_on_the_results": {"notes": ["The remaining notes are on the crystal's structure and ground state.", "In r²SCAN, a gap as narrow as this crystal's is often half the real one, or less."]}, "run_times": {"this_property": ["Our DFT code, r²SCAN single point with Bader charges (12 atoms, 90 k-points): 18 s on 4 vCPUs (AMD EPYC)."]}}